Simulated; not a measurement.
{"formula": "Hf2Ti4Ge3N3", "space_group": "C2/c", "property": "Bader charges", "method": {"name": "r²SCAN, with Bader's analysis of the density", "program": "our DFT code", "known_error": "In our tests on over 100 crystals, our DFT code's and VASP's mean charges of an element differed by 0.01 e in the median, and by about 0.3 e at most, in perchlorates, where our DFT code's match a calculation with all the electrons."}, "notes": ["A Bader charge is not an oxidation state: in a salt it's usually smaller, and in an alloy it also counts how the atoms share the space.", "Our own script averages the atoms' charges, and gives any maximum of the density on a bond between two like atoms of a non-metal or metalloid to those atoms.", "Electrons between the atoms, as in an electride, count as an atom's unless the density has a maximum there.", "The values leave out spin–orbit coupling."], "structure": {"cell": {"a": 9.315, "b": 5.381, "c": 13.315, "beta": 103.47}, "sites": [["Hf", "8f", 0.05, 0.0835, 0.8999], ["Ti", "8f", 0.1123, 0.4177, 0.0865], ["Ti", "8f", 0.2207, 0.4164, 0.4133], ["Ge", "4e", 0, 0.5372, 0.25], ["Ge", "8f", 0.1883, 0.1052, 0.2499], ["N", "4c", 0.25, 0.25, 0], ["N", "8f", 0.083, 0.2488, 0.5]], "relaxed_in": "r²SCAN", "starting_structure": "a calculated one from the Open Quantum Materials Database"}, "values": {"mean_charges_e": {"Hf": 1.72, "Ti": 1.46, "Ge": -1.15, "N": -1.94}, "mean_basin_volumes_Å3": {"Hf": 12.9, "Ti": 9.5, "Ge": 21.1, "N": 11.7}}, "ground_state": {"method": "r²SCAN", "program": "our DFT code", "energy_above_hull_meV_per_atom": 75, "magnetic_order": "none"}, "run_times": {"this_property": ["Our DFT code, r²SCAN single point with Bader charges (24 atoms, 300 k-points): 69 s on 16 vCPUs (Intel Xeon)."]}}